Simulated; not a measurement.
{"formula": "La2NiSn3", "space_group": "Cm", "property": "Bader charges", "method": {"name": "r²SCAN, with Bader's analysis of the density", "program": "our DFT code", "known_error": "In our tests on over 100 crystals, our DFT code's and VASP's mean charges of an element differed by 0.01 e in the median, and by about 0.3 e at most, in perchlorates, where our DFT code's match a calculation with all the electrons."}, "notes": ["Sites are numbered by element in the order of the structure's list, and are given only where an element's atoms differ by 0.05 e or more.", "A Bader charge is not an oxidation state: in a salt it's usually smaller, and in an alloy it also counts how the atoms share the space.", "Our own script averages the atoms' charges, and gives any maximum of the density on a bond between two like atoms of a non-metal or metalloid to those atoms.", "Electrons between the atoms, as in an electride, count as an atom's unless the density has a maximum there.", "The values leave out spin–orbit coupling."], "values": {"mean_charges_e": {"La": 1.32, "Ni": -0.69, "Sn": -0.65}, "charges_of_unlike_sites_e": {"Sn1": -0.67, "Sn2": -0.69, "Sn3": -0.6}, "mean_basin_volumes_Å3": {"La": 24.6, "Ni": 18.7, "Sn": 29.2}}, "structure": {"cell": {"a": 11.589, "b": 4.604, "c": 7.624, "beta": 130.22}, "sites": [["La", "2a", 0, 0, 0], ["La", "2a", 0.1235, 0, 0.6627], ["Ni", "2a", 0.3823, 0, 0.2239], ["Sn", "2a", 0.3732, 0, 0.5572], ["Sn", "2a", 0.6596, 0, 0.4064], ["Sn", "2a", 0.7612, 0, 0.0997]], "relaxed_in": "r²SCAN", "starting_structure": "a calculated one from the Alexandria database"}, "ground_state": {"method": "r²SCAN", "program": "our DFT code", "energy_above_hull_meV_per_atom": 107, "magnetic_order": "none"}, "run_times": {"this_property": ["Our DFT code, r²SCAN single point with Bader charges (6 atoms, 576 k-points): 1.7 min on 4 vCPUs (Intel Xeon)."]}}